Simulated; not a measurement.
{"formula": "CoNiP", "space_group": "P-62m", "property": "relaxed structure and formation energy", "method": {"name": "r²SCAN", "program": "dft", "known_error": "On compounds other than oxides and halides in our tests, it missed measured formation enthalpies by 0.06 eV per atom and volumes by 1.6% on average. Its competing phases and elements may have used any of our builds. Put on one zero, their energies agreed within 0.13 meV per atom in nine of ten, but about one magnetic run in fifty ended in another state."}, "notes": ["A learned potential took the relaxation's first steps, and DFT finished it. No distortion of lower symmetry was looked for, except any that an order of spins or orbitals brings, so the crystal may be unstable against one.", "The hull is built from a list of measured and predicted phases of these elements, in the same method. Most of those were relaxed by a learned potential and then loosely by DFT, which in a few left the potential's cell as it was.", "In our tests the cohesive energies of 22 transition metals missed by 0.4 eV per atom on average, and a compound carries its elements' errors in proportion.", "The states at the Fermi level are averaged over about 0.1 eV.", "A label such as P1 counts that element's sites, in the structure's order.", "The relaxed crystal is itself among the listed phases, one from the Materials Project.", "r²SCAN puts the magnetic metals Cr, Fe and Co too low in energy beside many of their compounds, so one that has been made can seem unstable, most of all where that element is among its competing phases. In our tests, the formation energies of CoSb, Co₂P, Zr₂Co, HfCo₂, FeGe, FeSi and Cr₃Si lay about 0.1 to 0.2 eV per atom above measured ones, but those of Pt's alloys with Cr or Fe (CrPt₃, FePt, FePt₃ and Fe₃Pt) lay about as far below."], "structure": {"cell": {"a": 5.747, "c": 3.315}, "sites": [["Co", "3f", 0.2619, 0, 0], ["Ni", "3g", 0.6051, 0, 0.5], ["P", "1b", 0, 0, 0.5], ["P", "2c", "1/3", "2/3", 0]], "relaxed_in": "r²SCAN", "before_relaxation": {"source": "a calculated one from the Materials Project", "space_group": "P-62m", "cell": {"a": 5.747, "c": 3.314}, "sites": [["Co", "3f", 0.2616, 0, 0], ["Ni", "3g", 0.6049, 0, 0.5], ["P", "1b", 0, 0, 0.5], ["P", "2c", "1/3", "2/3", 0]]}}, "values": {"formation_energy_eV_per_atom": -0.51, "energy_above_hull_meV_per_atom": 0, "cohesive_energy_eV_per_atom": 4.76, "band_gap_eV": 0.0, "states_at_fermi_level_per_eV_per_atom": 0.28, "unenhanced_sommerfeld_coefficient_mJ_per_K2_per_mol_of_atoms": 0.66, "density_g_per_cm3": 7.81, "volume_Å3_per_atom": 10.54, "magnetic_order": "none", "dimensions_of_bonding": 3, "is_polar": false, "nearest_neighbours_Å": {"Co–P": 2.15, "Ni–P": 2.27}, "neighbours": {"Co": "4 P (2 at 2.15 and 2 at 2.24 Å), 6 Ni (2 at 2.58 and 4 at 2.60 Å) and 2 Co at 2.61 Å [CoP₄ tetrahedron, angles 96 to 115°]", "Ni": "5 P (1 at 2.27 and 4 at 2.42 Å) and 6 Co (2 at 2.58 and 4 at 2.60 Å)", "P1": "6 Co at 2.24 Å and 3 Ni at 2.27 Å [PCo₆Ni₃ tricapped trigonal prism]", "P2": "3 Co at 2.15 Å and 6 Ni at 2.42 Å"}, "shortest_distances_of_other_pairs_Å": {"Ni–Ni": 3.06}, "lowest_mixture_of_other_formulas": [{"formula": "Co2P", "space_group": "Fm-3m", "share_of_atoms": 0.5, "formation_energy_eV_per_atom": -0.455, "structure_is_by_analogy": true}, {"formula": "Ni2P", "space_group": "Fm-3m", "share_of_atoms": 0.5, "formation_energy_eV_per_atom": -0.524, "structure_is_from": "Alexandria"}], "energy_above_that_mixture_meV_per_atom": -20}, "notes_on_the_results": {"notes": ["Through its 4 P, Co shares edges with 2 Co and 6 Ni, and corners with 10 Co (Co–P–Co 96 to 141°) and 6 Ni. Through its 5 P, Ni shares edges with 6 Co and 6 Ni, and corners with 6 Co and 10 Ni (Ni–P–Ni 120 to 137°).", "The formation energy is relative to ferromagnetic fcc Co (lower in r²SCAN than its usual form), ferromagnetic fcc Ni and black P (measured enthalpies usually start from red P or else from white P, which lies higher).", "The Co₂P in the mixture lies 50 meV per atom below a measured form, which is in space group Pnma (COD 9009202).", "The Ni₂P in the mixture lies 33 meV per atom below a measured form, which is in space group P-62m (COD 1537576).", "Another structure of this formula, one built by analogy with a form of FeCoP, in space group Pnma, is level with the crystal, and has nearly the same volume.", "No lower state came from starting with parallel or opposed spins.", "It has no gap, as the valence and conduction bands overlap, by at least 0.59 eV."]}, "run_times": {"relaxation_and_ground_state": ["The learned potential PET-OMat, first guess at the structure, which DFT may not use (9 atoms): 10 s on 4 vCPUs (AMD EPYC).", "r²SCAN single point, 9 runs: from 7 s (9 atoms, 396 k-points, light settings) to 2.1 min (18 atoms, 216 k-points, spin-polarised, light settings) on 4 vCPUs, summing to 4.6 min.", "r²SCAN single point, 2 runs (18 atoms, spin-polarised, light settings): 25 s (6×6×6 k-mesh) and 31 s (198 k-points) on 16 vCPUs (AMD EPYC).", "r²SCAN relaxation (9 atoms, 539 k-points, 5 steps): 16 s on 4 vCPUs (Intel Xeon 6975P-C).", "r²SCAN single point with band energies, 4 runs (9 atoms, 588 k-points): from 8 s (bands at 6 k-points) to 38 s (bands at 608 k-points) on 4 vCPUs, summing to 80 s.", "Together these used 40 vCPU-minutes."]}}